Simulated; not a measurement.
{"formula": "Sr2ScTaO6", "space_group": "P2_1/c", "property": "elastic stiffness", "method": {"name": "r²SCAN, from the stresses under strains of about 1% with the atoms relaxed, at 0 K", "program": "dft", "known_error": "In our tests of r²SCAN on semiconductors and insulators without moments, the bulk modulus was typically 6% from the measured one (167 crystals), and the shear modulus 4%, mostly too high (57)."}, "notes": ["The constants are the independent ones, in Voigt's notation, with x along a and y in the plane of a and b.", "The first three moduli are a polycrystal's, as Hill's means of Reuss's and Voigt's bounds, and they give the sound speeds and the Debye temperature. The hydrostatic bulk modulus is a single crystal's, in the limit of zero pressure. The minimum conductivity is Cahill's estimate of what vibrations alone would carry in the same solid fully disordered, at high temperature, and isn't the crystal's.", "An elastically stable crystal can still have unstable vibrations.", "The values leave out spin–orbit coupling.", "The remaining notes are on the crystal's structure and ground state.", "In a wide-gap oxide of Ti, V, Nb, Ta, Mo or W, the gap in r²SCAN is typically 0 to 15% below the measured edge of absorption, by our tests."], "structure": {"cell": {"a": 5.703, "b": 5.704, "c": 9.862, "beta": 125.28}, "sites": [["Sr", "4e", 0.2539, 0.0201, 0.7499], ["Sc", "2a", 0, 0, 0], ["Ta", "2d", 0.5, 0, 0.5], ["O", "4e", 0.197, 0.0098, 0.2569], ["O", "4e", 0.2619, 0.7173, 0.0309], ["O", "4e", 0.3153, 0.2299, 0.0316]], "relaxed_in": "r²SCAN", "starting_structure": "a calculated one from the Materials Project"}, "values": {"bulk_modulus_GPa": 165, "shear_modulus_GPa": 91.3, "young_modulus_GPa": 231, "poisson_ratio": 0.27, "elastically_stable": true, "elastic_constants_GPa": {"C11": 283, "C12": 109, "C13": 113, "C22": 284, "C23": 90.9, "C33": 290, "C44": 97.3, "C55": 94.6, "C66": 84.4, "C15": -1.7, "C25": 1.0, "C35": -0.4, "C46": 0.4}, "density_g_per_cm3": 6.3, "hydrostatic_bulk_modulus_GPa": 165, "bulk_modulus_bounds_GPa": [165, 165], "shear_modulus_bounds_GPa": [91.0, 91.5], "universal_anisotropy_index": 0.03, "bulk_over_shear_modulus": 1.81, "young_moduli_along_x_y_z_GPa": [218, 232, 236], "linear_compressibilities_along_x_y_z_per_TPa": [1.89, 2.14, 2.04], "longitudinal_sound_speed_km_per_s": 6.74, "transverse_sound_speed_km_per_s": 3.8, "mean_sound_speed_km_per_s": 4.23, "debye_temperature_K": 535, "minimum_lattice_thermal_conductivity_W_per_m_K": 1.4}, "ground_state": {"method": "r²SCAN", "program": "dft", "energy_above_hull_meV_per_atom": 0, "magnetic_order": "none"}, "run_times": {"this_property": ["r²SCAN relaxation in a fixed cell for the elastic constants, 6 runs (20 atoms, 72 k-points): from 5 s (2 steps) to 20 s (5 steps) on 16 vCPUs, summing to 81 s.", "r²SCAN relaxation in a fixed cell for the elastic constants, 3 runs (20 atoms, 72 k-points): from 36 s (4 steps) to 52 s (5 steps) on 4 vCPUs (AMD EPYC), summing to 2.1 min.", "Together these used 30 vCPU-minutes."]}}